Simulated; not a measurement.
{"formula": "Sr2Ca5Sn3N2", "space_group": "Cmmm", "property": "orbital make-up of the electronic states", "method": {"name": "r²SCAN, with Löwdin's projections of the states", "program": "our DFT code", "known_error": "In our tests on 61 crystals, our DFT code and VASP agreed within 0.05 eV on a centre and 1 point on a share nine times in ten, but another choice of orbitals often changes a share by 10 to 60% of itself, and typically moves a centre by 0.1 eV, or by 0.3 for an early metal's d and 0.7 for a metal's p."}, "notes": ["Our DFT code projects the states on free atoms' orbitals, made orthogonal by Löwdin's method, and our own script averages over energy, so counts and shares are approximate.", "A shell's centre is the mean energy of the middle 80% of its filled states, over all its element's atoms, and its marks are the means around their 10% and 90% points. Its count includes its share of the bonds, so a formally empty shell has one too.", "What a shell has below the lowest energy that is counted, as in the 2s bands of N, O and F, is left out, so its count can be short.", "Energies are from the Fermi level, and states are counted down to −12 eV, or −17 for Sn 5s. A shell may have gaps between its marks, so its centre is a mean and needn't be a level. Weight in a distant band can pull a mark far out, and the centre too.", "Densities of states are of both spins, and are converged to about 5%, except beside narrow peaks and in dips. Those at the Fermi level are averaged over about 0.1 eV, so beside a steep edge they take in its tail.", "The rest of the states lies in shells that aren't named, such as most elements' outer s, or in no orbital, as between the atoms. Most metals' empty p shells aren't projected on, so their neighbours' counts and shares take in part of that weight.", "The empty d shells of Sr and Ca are projected on for the shares, and not for the counts.", "The d shells of Sr and Ca are wide enough to take in part of the neighbours' states, so their weight at the Fermi level can be too high.", "These states are calculated without spin–orbit coupling, which would split Sn 5p."], "structure": {"cell": {"a": 5.13, "b": 24.237, "c": 4.954}, "sites": [["Sr", "4i", 0, 0.401, 0], ["Ca", "2a", 0, 0, 0], ["Ca", "4i", 0, 0.1981, 0], ["Ca", "4j", 0, 0.0947, 0.5], ["Sn", "2c", 0.5, 0, 0.5], ["Sn", "4j", 0, 0.2891, 0.5], ["N", "4i", 0, 0.1041, 0]], "relaxed_in": "r²SCAN", "starting_structure": "a calculated one from the Open Quantum Materials Database"}, "values": {"filled_shells": {"Sn 5s": {"electrons_per_atom": 1.7, "centre_eV": -6.9, "lower_mark_eV": -8.5, "upper_mark_eV": -4.7}, "Sn 5p": {"electrons_per_atom": 3.8, "centre_eV": -1.54, "lower_mark_eV": -3.4, "upper_mark_eV": -0.5}, "N 2p": {"electrons_per_atom": 4.9, "centre_eV": -1.83, "lower_mark_eV": -2.7, "upper_mark_eV": -1.1}}, "states_at_the_fermi_level_per_eV_per_atom": 0.15, "mean_states_per_eV_per_atom_in_ranges_from_the_fermi_level": {"−1.5 to 0 eV": 0.62, "−0.3 to 0 eV": 0.22, "0 to 0.3 eV": 0.099, "0 to 1.5 eV": 0.25}, "shares_at_the_fermi_level_percent": {"Sn 5p": 52, "Ca 3d": 21, "Sr 4d": 8, "Sn 5s": 8, "N 2p": 4, "the rest": 7}, "states_at_the_fermi_level_per_eV_per_atom_of_its_element": {"Sr 4d": 0.073, "Ca 3d": 0.073, "Sn 5s": 0.045, "Sn 5p": 0.3, "N 2p": 0.034}}, "ground_state": {"method": "r²SCAN", "program": "our DFT code", "energy_above_hull_meV_per_atom": 26, "magnetic_order": "none"}, "notes_on_the_results": {"notes": ["Within 1.5 eV of the Fermi level the density of states, per eV and atom and averaged over about 0.1 eV, is highest (1.12) at the lower end of that range. Within 1.5 eV of the Fermi level it is lowest (0.073) at +0.30 eV."]}, "run_times": {"this_property": ["Our DFT code, r²SCAN single point with density of states, 2 runs (12 atoms, 7×7×7 k-mesh, 13×13×13 k-mesh for the density of states): 57 s to 1.8 min each on 16 vCPUs.", "Of these, the runs added for the analysis of the shells (methods run: r²SCAN) used 28 vCPU-minutes.", "Of these, the runs added for the analysis of the Fermi level (methods run: r²SCAN) used 15 vCPU-minutes.", "A calculation may also rest on runs that weren't added for it."]}}